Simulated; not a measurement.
{"formula": "Cd2TcBr8", "space_group": "C2/m", "property": "refractive index and optical absorption", "method": {"name": "r²SCAN+rVV10 by independent particles, moved to HSE06's gap, without excitons, local fields, phonons or spin–orbit coupling", "program": "dft", "known_error": "We have no test on magnets, and in our tests on 54 other crystals with direct gaps over 1.2 eV, it missed the refractive index measured below the gap by 3% on average."}, "notes": ["In a magnet one shift for all transitions is crude, and those within an ion's own shell, which colour many such crystals, are missing. Local fields would lower the index and the absorption most for light polarised perpendicular to its layers. In our tests on four layered semiconductors, that index less the one within the layers was 0.2 to 0.6 too high, so a large birefringence may be half the real one, and a small one many times too small or of the wrong sign.", "The onsets share the error of HSE06's gap. In our one test on a magnet of a 4d or 5d metal HSE06's gap was about 2 eV wider than the measured one, and in 44 magnetic insulators of 3d metals it missed by 0.7 eV on average.", "The remaining notes are on the crystal's structure and ground state.", "Without a U, the gap in r²SCAN+rVV10 of a compound with moments on an open d shell can be several times too narrow.", "r²SCAN+rVV10 can choose the wrong magnetic order, or give one to a crystal that really has none."], "values": {"refractive_index_at_long_wavelengths": 2.17, "electronic_permittivity": 4.7, "refractive_index_at_589_nm": 2.36, "refractive_index_at_589_nm_by_polarisation": {"at 19° from a": 2.31, "at 3° from b": 2.35, "at 19° from c": 2.41}, "birefringence_at_long_wavelengths": 0.065, "birefringence_at_589_nm": 0.098, "abbe_number": null, "onset_of_direct_absorption_at_1_per_μm_eV": 2.48, "onset_above_band_gap_eV": 0.09, "onset_of_direct_absorption_at_10_per_μm_eV": 2.74, "direct_absorption_at_589_nm_per_μm": 0, "efficiency_of_an_ideal_solar_cell_0.5_μm_thick_by_direct_absorption_percent": 12.0}, "structure": {"cell": {"a": 12.444, "b": 7.929, "c": 6.628, "beta": 89.79}, "sites": [["Cd", "4h", 0, 0.2758, 0.5], ["Tc", "2a", 0, 0, 0], ["Br", "4i", 0.12, 0, 0.6892], ["Br", "4i", 0.3616, 0, 0.353], ["Br", "8j", 0.1176, 0.2248, 0.1508]], "relaxed_in": "r²SCAN+rVV10", "starting_structure": "a calculated one from the Alexandria database"}, "ground_state": {"method": "r²SCAN+rVV10", "program": "dft", "energy_above_hull_meV_per_atom": 22, "magnetic_order": "antiferromagnetic"}, "notes_on_the_results": {"notes": ["Every transition is moved up by 0.91 eV, which makes the least direct gap 2.40 eV, as in HSE06. That is also its band gap, to within 0.02 eV.", "The transition across r²SCAN+rVV10's least direct gap is forbidden or nearly so: its Kane energy 2|p|²/m is under 0.01 eV. The first transition at that point whose mean Kane energy is 1 eV or more lies 2.65 eV higher.", "Some polarisation reaches 1 per μm at 2.45 eV, and at 2.65 eV all of them do, a spread of 0.20 eV. The first polarisation lies at 30° from a and the last at 31° from b, 71° apart.", "Up to 9 eV, the mean ε₂, smoothed by 0.1 eV, has 6 peaks, of which the lowest in energy and the most prominent are 3.3 at 3.0 eV, 3.7 at 5.9 eV, 4.4 at 6.6 eV and 4.2 at 8.5 eV.", "The mean index rises by 0.2824 from 656 to 486 nm, for an Abbe number of 4.8, which doesn't count, since the crystal absorbs at or near those wavelengths.", "Sunlight (AM1.5G) offers 7.7 mA/cm² above the band gap of 2.38 eV, of which a film 500 nm thick on a mirror, with no reflection at its front, absorbs 6.3. With only the radiative loss of a perfect absorber with that gap, a film's efficiency would be 12.0%."]}, "run_times": {"this_property": ["HSE06 single point with band energies (22 atoms, 12 k-points, bands at 7 k-points, spin-polarised): 28 s on 32 vCPUs (AMD EPYC).", "r²SCAN+rVV10 single point with independent-particle optics (22 atoms, 64 k-points, 32-point k-mesh for the optics, 236 bands, k·p interpolation between the k-points, spin-polarised): 55 s on 16 vCPUs (AMD EPYC).", "r²SCAN+rVV10 single point with independent-particle optics (22 atoms, 64 k-points, 1 k-point for the optics, 45 empty bands, spin-polarised): 53 s on 16 vCPUs (AMD EPYC).", "Together these used 44 vCPU-minutes."]}}